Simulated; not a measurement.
{"formula": "Bi", "space_group": "C2/m", "property": "Raman spectrum", "method": {"name": "harmonic modes at Γ, from force constants by displacements in r²SCAN+rVV10", "program": "The DFT code, with our own scripts for the modes and their symmetries", "known_error": "In our tests on 8 metals, half of 23 measured Raman lines were met within 2.1%, but three were 13 to 15% off."}, "notes": ["The lines' areas aren't calculated.", "The k-points can move a metal's low modes far: in our tests a denser mesh raised one by half in one metal, and made a large imaginary one real in another.", "Wavevectors q are in the reciprocal axes of the conventional cell.", "The vibrations are calculated without spin–orbit coupling, which can shift them with such heavy atoms."], "caution": "Some of these results are doubtful; see the notes after them.", "structure": {"cell": {"a": 6.79, "b": 6.233, "c": 3.318, "beta": 109.23}, "sites": [["Bi", "4i", 0.2411, 0, 0.1223]], "relaxed_in": "r²SCAN+rVV10", "starting_structure": "a calculated one from the Materials Project"}, "values": {"lines_allowed_by_symmetry": 3, "strongest_line_cm-1": null, "strongest_line_percent_of_area": null, "strongest_line_efficiency_1e-9_per_cm_per_sr": null, "total_efficiency_1e-9_per_cm_per_sr": null, "lines": [{"frequency_cm-1": 41, "symmetry": "Ag"}, {"frequency_cm-1": 76, "symmetry": "Bg"}, {"frequency_cm-1": 79, "symmetry": "Ag"}], "optical_modes_by_where_symmetry_allows_them": {"Raman": "2Ag + Bg"}}, "ground_state": {"method": "r²SCAN+rVV10", "program": "dft", "energy_above_hull_meV_per_atom": 66, "magnetic_order": "none"}, "notes_on_the_results": {"notes": ["In r²SCAN+rVV10 the crystal has no gap, so any laser would be in resonance.", "Its harmonic spectrum, by frozen waves, has a mode of 37i cm⁻¹ at q = (1, 0, 1/2), so the crystal may distort at 0 K, and all of this is for the undistorted structure.", "The remaining notes are on the crystal's structure and ground state.", "Started from a learned potential's guess instead, DFT relaxes the crystal into another form, with space group Pm-3m and 33.80 Å³ per atom, which is 13 meV per atom lower.", "Another structure of this formula, a measured one (COD 9009658) in space group R-3m, lies 66 meV per atom below the crystal."]}, "run_times": {"this_property": ["r²SCAN+rVV10 finite-difference Γ-point phonons with their ground state (2 atoms, 3,380 k-points): 50 s on 16 vCPUs (AMD EPYC)."]}}